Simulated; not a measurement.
{"formula": "Pd3In2S2", "space_group": "R-3m", "property": "relaxed structure and formation energy", "method": {"name": "r²SCAN", "program": "dft", "known_error": "On compounds other than oxides and halides in our tests, it missed measured formation enthalpies by 0.06 eV per atom and volumes by 1.6% on average. Its competing phases and elements may have used any of our builds. Put on one zero, their energies agreed within 0.13 meV per atom in nine of ten, but about one magnetic run in fifty ended in another state."}, "notes": ["A learned potential took the relaxation's first steps, and DFT finished it. No distortion of lower symmetry was looked for, except any that an order of spins or orbitals brings, so the crystal may be unstable against one.", "The hull is built from a list of measured and predicted phases of these elements, in the same method. Most of those were relaxed by a learned potential and then loosely by DFT, which in a few left the potential's cell as it was.", "In our tests the cohesive energies of 22 transition metals missed by 0.4 eV per atom on average, and a compound carries its elements' errors in proportion.", "The states at the Fermi level are averaged over about 0.1 eV.", "A label such as In1 counts that element's sites, in the structure's order.", "Our list of phases has no other structure of this formula, so none was compared."], "structure": {"cell": {"a": 5.803, "c": 13.659}, "sites": [["Pd", "9d", 0.5, 0, 0.5], ["In", "3a", 0, 0, 0], ["In", "3b", 0, 0, 0.5], ["S", "6c", 0, 0, 0.2857]], "relaxed_in": "r²SCAN", "before_relaxation": {"source": "a calculated one from the Alexandria database", "space_group": "R-3m", "cell": {"a": 5.856, "c": 13.774}, "sites": [["Pd", "9d", 0.5, 0, 0.5], ["In", "3a", 0, 0, 0], ["In", "3b", 0, 0, 0.5], ["S", "6c", 0, 0, 0.2852]]}}, "values": {"formation_energy_eV_per_atom": -0.541, "energy_above_hull_meV_per_atom": 66, "cohesive_energy_eV_per_atom": 3.83, "band_gap_eV": 0.0, "states_at_fermi_level_per_eV_per_atom": 0.37, "unenhanced_sommerfeld_coefficient_mJ_per_K2_per_mol_of_atoms": 0.88, "density_g_per_cm3": 7.67, "volume_Å3_per_atom": 18.97, "magnetic_order": "none", "dimensions_of_bonding": 3, "is_polar": false, "nearest_neighbours_Å": {"Pd–S": 2.33, "Pd–In": 2.83}, "neighbours": {"Pd": "2 S at 2.33 Å (180° apart), 4 In (2 at 2.83 and 2 at 2.90 Å) and 4 Pd at 2.90 Å", "In1": "6 Pd at 2.83 Å", "In2": "6 Pd at 2.90 Å and 2 S at 2.93 Å", "S": "3 Pd at 2.33 Å and 1 In at 2.93 Å"}, "lowest_mixture_of_other_formulas": [{"formula": "Pd2In", "space_group": "Pnma", "share_of_atoms": 0.49, "formation_energy_eV_per_atom": -0.566, "structure_is_from": "the Materials Project"}, {"formula": "In2S3", "space_group": "I4_1/amd", "share_of_atoms": 0.306, "formation_energy_eV_per_atom": -0.767, "structure_is_from": "the Materials Project"}, {"formula": "PdS", "space_group": "P4_2/m", "share_of_atoms": 0.204, "formation_energy_eV_per_atom": -0.467, "structure_is_from": "the Materials Project"}], "energy_above_that_mixture_meV_per_atom": 66}, "notes_on_the_results": {"notes": ["The formation energy is relative to fcc Pd (ferromagnetic in r²SCAN, unlike the real metal; the moments lower that metal by about 10 meV per Pd atom), tetragonal In and orthorhombic S₈.", "The relaxed crystal is itself among the listed phases, one built by analogy with a form of Pd₃Tl₂S₂.", "No lower state came from starting with parallel spins."]}, "run_times": {"relaxation_and_ground_state": ["The learned potential PET-MAD, first guess at the structure, which DFT may not use (7 atoms): 18 s on 4 vCPUs (AMD EPYC).", "r²SCAN single point, 5 runs (7 atoms): from 7 s (7×7×7 k-mesh, light settings) to 15 s (9×9×9 k-mesh) on 4 vCPUs (AMD EPYC), summing to 52 s.", "r²SCAN relaxation (7 atoms, 7×7×7 k-mesh, 5 steps): 16 s on 4 vCPUs (AMD EPYC).", "r²SCAN single point with band energies (7 atoms, 7×7×7 k-mesh, bands at 189 k-points): 18 s on 4 vCPUs (AMD EPYC).", "Together these used 6.9 vCPU-minutes."]}}